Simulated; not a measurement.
{"subject": "Diffusion of one P adatom on Mg(0001)", "series": ["Adatoms on Mg(0001), in which the adatom changes", "P adatoms on metals' close-packed faces, in which the substrate's metal changes"], "substrate": "The cell has Mg₆₄ and one adatom, in 12.71 × 12.71 Å at 60°, and is 23.2 Å high. It was cut from the hcp crystal (a = 3.177 Å in r²SCAN+rVV10, and r²SCAN+rVV10's c/a of 1.618), with close-packed rows along x, and its lowest 32 atoms are held. The clean slab was relaxed in each semilocal method, also from one random shake, which found nothing lower by over 0.02 eV. No other reconstruction was tried, whatever the real face does.", "method": {"r²SCAN+rVV10": "Plane-wave PAW in the DFT code, with a cutoff of 450 eV (the middle of a smooth one), 3 × 3 k-points centred on Γ, Gaussian smearing of 0.15 eV extrapolated to zero, and a dipole correction. Sites and saddles were run without spin, unless a test of each found a lower magnetic state. Each site and saddle is converged to 0.03 eV/Å on DFT's own forces, and each saddle's DFT curvature along its path is negative or nearly zero, unless a doubt says otherwise. Forces had an SCF tolerance of 1e-6 eV an atom, which is looser than the default. Each energy had the default, and the program's search for lower electronic states.", "PBEsol": "Converged in the same way at its own lattice constant (-0.0%), with a cutoff of 420 eV. Its points began at r²SCAN+rVV10's, and it had no search of its own for other sites or paths.", "RPBE": "Converged in the same way at its own lattice constant (+1.7%), with a cutoff of 420 eV. r²SCAN+rVV10's points didn't give its barriers, so it had a search of its own, from those paths.", "search": "The learned potential PET-MAD-S v1.6.0, corrected to this case's 12 r²SCAN+rVV10 points, proposed the structures. From 6 unlike places it found 3 sites and traced 4 paths between sites. Exchange with the surface's atoms isn't covered. Every energy here is DFT's, but which sites a saddle joins, and the stability of each point in other directions, rest on that corrected potential.", "left_out": "The energies have no zero-point or thermal part, and no spin–orbit coupling. The cell is neutral, and the surface has no defects but those named."}, "known_errors": ["Against 87 measured barriers on flat faces, mostly of metals, r²SCAN+rVV10's median error is 26% (0.08 eV), more often too high than too low, which misses our mark of 20%. Between cases that share an adatom or a substrate and differ by over 0.1 eV, it has the right order in 169 of 186 pairs, with a mean error of 47% of the mean difference. The measurements have errors too, and those of different laboratories sometimes differ severalfold. On the 67 that all three have, the median errors are 25% in r²SCAN+rVV10, 26% in PBEsol and 19% in RPBE.", "Against 26 measured adsorption energies of metal atoms, nearly all on metals, r²SCAN+rVV10's median error is 26% (0.53 eV; always guessing the measured median gives 15%), and it binds too strongly in 21. That misses our mark of 10%.", "A harder search from other starts, begun on another potential, was made for 24 random cases of this sort. It changed none of 31 barriers by over 0.03 eV, and 2 more had a value in only one of the searches. Rearranged structures are only met by chance, and it met one over 0.1 eV below the usual search's lowest in 1 of those cases. In one its lowest site was 1.6 eV (20%) higher.", "In 15 random cases on flat metals, two more layers with a finer k-mesh and more vacuum changed barriers by a mean of 0.01 eV (2% of their mean size) and at most 0.03 eV, and adsorption energies by a mean of 0.04 eV (1% or less of their mean size) and at most 0.14 eV. In 1 case the larger cell gave no barrier. In one more the two cells' lowest sites were unlike structures, 2.8 eV apart.", "In 11 random cases on flat metals, a wider cell changed barriers by a mean of 0.01 eV (3% of their mean size) and at most 0.07 eV, and adsorption energies by a mean of 0.04 eV (1% of their mean size) and at most 0.11 eV. In one more the two cells' lowest sites were unlike structures, 1.1 eV apart."], "meanings": "An adsorption energy is from the clean slab and the free atom, and is negative where the atom binds. A barrier for hopping is the highest saddle on the lowest route that was found from the adatom's lowest site to a copy of it, less that site's energy. A structure counts as rearranged, and not as a site, if an atom of the slab has left its place, or if the adatom lies over 2 Å below where it would touch the slab from above (by covalent radii).", "energies_eV": {"barrier for hopping, in the easiest direction": {"r²SCAN+rVV10": 0.215, "PBEsol": 0.212, "RPBE": 0.177}, "adsorption energy": {"r²SCAN+rVV10": -3.831, "PBEsol": -4.131, "RPBE": -3.539}}, "agreement_between_methods": ["The barrier for hopping spans 0.038 eV among these 3 methods, or 19% of their mean size.", "The adsorption energy spans 0.592 eV among these 3 methods, or 15% of their mean size.", "They agree on the sign of each energy that more than one of them gives."], "rates_per_second": {"about": "At 25, 100, 250 and 400 °C, for crossing one copy of that saddle from the site that its barrier counts from, by transition-state theory with no tunnelling or recrossing. Every method takes r²SCAN+rVV10's prefactors, which treat the adatom alone, on a held slab, as a quantum harmonic oscillator. The prefactors haven't been checked against measurements, and an error of 0.1 eV in a barrier changes a rate 49-fold at 25 °C and 5.6-fold at 400 °C.", "hopping, in the easiest direction": {"prefactor": "5.7e12, 5.7e12, 5.6e12, 5.6e12 (from vibrations of 4.6, 6.9 and 7.7 THz at the site, and 5.9 and 7.5 THz across the saddle)", "r²SCAN+rVV10": "1.3e9, 7.1e9, 4.8e10, 1.4e11", "PBEsol": "1.5e9, 7.8e9, 5.1e10, 1.4e11", "RPBE": "5.9e9, 2.3e10, 1.1e11, 2.6e11", "fastest_over_slowest": "4.4, 3.3, 2.3, 1.9"}}, "routes_in_r²SCAN+rVV10": {"barrier for hopping, in the easiest direction": "Routes of this height span the whole plane. On the corrected potential one of them has 4 moves, of 0.8, 0.8, 1.1 and 1.1 Å, and advances by (-1.6, 2.8) Å."}, "sites_and_saddles_in_r²SCAN+rVV10": {"lowest site": {"place": "a bridge", "nearest_neighbours_A": "2 Mg at 2.44, 1 Mg at 2.63, 1 Mg at 2.73", "height_over_the_clean_slab's_outermost_atom_A": 1.42, "most_displaced_atom_of_the_slab": "Mg, by 0.50 Å", "adatom's_Hirshfeld_moment_muB": 0.0, "change_in_the_work_function_eV": 0.24, "atoms_around_the_adatom_A": "P 0.00 0.00 0.00; Mg -1.88 -0.11 -1.55; Mg 1.88 -0.11 -1.55; Mg 0.00 2.37 -1.14; Mg 0.00 -2.48 -1.16; Mg 0.00 0.72 -4.08"}, "saddle of the hop": {"energy_over_the_lowest_site_eV": 0.215, "place": "an fcc hollow (above no atom of the second layer)", "nearest_neighbours_A": "2 Mg at 2.46, 1 Mg at 2.50", "height_over_the_clean_slab's_outermost_atom_A": 1.63, "most_displaced_atom_of_the_slab": "Mg, by 0.11 Å", "adatom's_Hirshfeld_moment_muB": 0.0, "change_in_the_work_function_eV": 0.35, "adatom's_rough_share_of_the_motion_along_the_path": 0.5, "atoms_around_the_adatom_A": "P 0.00 0.00 0.00; Mg 1.67 0.78 -1.63; Mg -1.67 0.78 -1.63; Mg 0.00 -1.97 -1.53; Mg 0.00 3.53 -1.64; Mg 3.24 -2.03 -1.70; Mg -3.24 -2.03 -1.70"}}, "in_the_other_searches": {"RPBE": {"lowest site": {"place": "0.2 Å from a bridge", "nearest_neighbours_A": "2 Mg at 2.48, 1 Mg at 2.66, 1 Mg at 2.79", "size_of_the_adatom's_moment_muB": 0.0}, "saddle of the easiest hop": {"place": "0.3 Å from an fcc hollow (above no atom of the second layer)", "nearest_neighbours_A": "2 Mg at 2.49, 1 Mg at 2.54", "size_of_the_adatom's_moment_muB": 0.0}}}, "clean_surface": {"work_function_eV": {"r²SCAN+rVV10": 3.96, "PBEsol": 3.86, "RPBE": 3.73}}, "free_atom": {"moment_muB": {"r²SCAN+rVV10": 3.0, "PBEsol": 3.0, "RPBE": 3.0}}, "run_times": ["r²SCAN+rVV10 relaxation of a bulk metal in the DFT code (2 atoms): 15 s on 8 vCPUs (AMD EPYC).", "r²SCAN+rVV10 relaxation of a clean slab (64 atoms): 142 s on 16 vCPUs (AMD EPYC).", "search for sites and paths on the learned potential PET-MAD-S v1.6.0 (65 atoms): 72 s on 8 vCPUs (Intel Xeon).", "r²SCAN+rVV10 single points that steer the search in the DFT code, 2 runs (65 atoms): 11 s each on one H100.", "search for sites and paths on the learned potential PET-MAD-S v1.6.0, corrected to the DFT points so far, 6 runs (65 atoms): 78 to 106 s each on 8 vCPUs (AMD EPYC, Intel Xeon).", "r²SCAN+rVV10 points that settle a minimum, and its search for lower states, in the DFT code, 2 runs (65 atoms): 25 to 26 s each on one H100.", "r²SCAN+rVV10 points that settle a saddle, and its search for lower states, in the DFT code, 2 runs (65 atoms): 28 to 34 s each on one H100.", "r²SCAN+rVV10 single point of a clean slab, with the search for lower states, in the DFT code (64 atoms): 157 s on 16 vCPUs (AMD EPYC).", "r²SCAN+rVV10 states of a free atom in the DFT code (1 atoms): 36 s on 8 vCPUs (AMD EPYC).", "r²SCAN+rVV10 single points for the adatom's vibrations in the DFT code, 2 runs (65 atoms): 17 to 21 s each on one H100.", "PBEsol relaxation of a bulk metal in the DFT code (2 atoms): 7 s on 8 vCPUs (AMD EPYC).", "PBEsol relaxation of a clean slab, 2 runs (64 atoms): 26 to 138 s each on 16 vCPUs (AMD EPYC, Intel Xeon).", "PBEsol single point of a clean slab, with the search for lower states, in the DFT code (64 atoms): 162 s on 16 vCPUs (Intel Xeon).", "PBEsol states of a free atom in the DFT code (1 atoms): 12 s on 8 vCPUs (AMD EPYC).", "PBEsol points that settle a minimum, and its search for lower states, in the DFT code, 2 runs (65 atoms): 21 to 39 s each on one H100.", "PBEsol points that settle a saddle, and its search for lower states, in the DFT code, 2 runs (65 atoms): 27 to 32 s each on one H100.", "RPBE relaxation of a bulk metal in the DFT code (2 atoms): 7 s on 8 vCPUs (AMD EPYC).", "RPBE relaxation of a clean slab, 2 runs (64 atoms): 17 to 274 s each on 16 vCPUs (AMD EPYC, Intel Xeon).", "RPBE single point of a clean slab, with the search for lower states, in the DFT code (64 atoms): 136 s on 16 vCPUs (AMD EPYC).", "RPBE states of a free atom in the DFT code (1 atoms): 13 s on 8 vCPUs (AMD EPYC).", "RPBE points that settle a minimum, and its search for lower states, in the DFT code, 3 runs (65 atoms): 30 to 45 s each on one H100.", "RPBE points that settle a saddle, and its search for lower states, in the DFT code, 3 runs (65 atoms): 25 to 29 s each on one H100.", "RPBE single points that steer the search in the DFT code (65 atoms): 9 s on one H100."]}